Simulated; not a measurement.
{"formula": "ZrTeSeS", "space_group": "P2_1/m", "property": "lattice thermal conductivity", "of": {"temperature_K": 600}, "method": {"name": "the phonons' Boltzmann equation with three-phonon, four-phonon and isotope scattering but none by electrons, and wave-like tunnelling between branches, on forces from r²SCAN+rVV10", "program": "The DFT code, phono3py 4.13 and FourPhonon 1.3, with our own scripts for the force constants", "known_error": "In our test of r²SCAN+rVV10 near 300 K on 14 crystals of layers or chains, and none of molecules, it was typically a factor of 1.4 from the measured value, and mostly too high. None of those was a metal or a magnet, or held hydrogen."}, "notes": ["Te and Se are ordered here on sites with like surroundings, over which a real sample may mix them at random. The conductivity is the ordered model's. Scattering by disorder is left out, so the disordered alloy's may be several times lower, above all where it mixes unlike masses.", "The conductivity is a mean over directions, for the perfect lattice as it is at 0 K, whether or not that survives to this temperature.", "The force constants were fitted to the forces in 178 randomly displaced supercells, without the long-range forces of Born charges, which need a gap.", "Across weak bonds the value is the least sure: in three layered crystals, other random supercells moved it by 11 to 24%, and the ratio of the best direction to the worst by up to 37%.", "The strongest bonds set the cubic forces' share, which says little of a loosely held atom.", "The carriers' medians are weighted by the heat that each mode carries, and that of the free path needn't be the product of the other two. These medians follow whichever modes still carry the heat, so more scattering can raise them.", "The carriers' speed along a direction is only its part that way, and the figures that name no direction are of the mean.", "Branches are counted from the lowest at each wavevector.", "The phonons' mesh has 1,309 wavevectors, and a listed mode's share of the heat is that of all its equivalent wavevectors together. The modes nearest Γ also stand for the longer waves that the mesh misses, so their shares, and those of the lowest frequencies, depend on the mesh.", "Tunnelling between branches is in the conductivity, and is left out of the shares of the heat and of the medians.", "The heat capacity and the diffusivity too are the vibrations' alone.", "The supercells' electrons are smeared by 0.2 eV, which weakens any anomaly that comes from the Fermi surface.", "Wavevectors q are in the reciprocal axes of the conventional cell.", "The values leave out spin–orbit coupling."], "caution": "Some of these results are doubtful; see the notes after them.", "structure": {"cell": {"a": 5.348, "b": 3.793, "c": 10.307, "beta": 110.14}, "sites": [["Zr", "2e", 0.1514, 0.25, 0.3605], ["Te", "2e", 0.2103, 0.25, 0.8473], ["Se", "2e", 0.7045, 0.25, 0.7935], ["S", "2e", 0.725, 0.25, 0.455]], "relaxed_in": "r²SCAN+rVV10", "starting_structure": "a calculated one from the Open Quantum Materials Database"}, "values": {"conductivity_W_per_m_K": 2.0, "conductivity_by_axis_W_per_m_K": {"a": 2.3, "b": 3.4, "c": 0.7}, "principal_conductivities_W_per_m_K": [0.43, 2.3, 3.4], "isotopically_pure_conductivity_W_per_m_K": 2.0, "conductivity_in_100_nm_grains_W_per_m_K": 1.6, "conductivity_by_axis_within_one_100_nm_grain_W_per_m_K": {"a": 1.9, "b": 2.6, "c": 0.49}, "frequency_below_which_heat_is_carried_in_100_nm_grains_cm-1": {"50%": 50, "90%": 114}, "percent_of_heat_by_the_lowest_three_branches_in_100_nm_grains": 68, "lattice_thermal_diffusivity_mm2_per_s": 1.2, "isochoric_heat_capacity_MJ_per_m3_K": 1.66, "heat_carriers": {"median_free_path_nm": 19, "median_speed_km_per_s": 2.1, "median_lifetime_ps": 7.8, "percent_of_heat_capacity_that_carries_half_the_heat": 1.4}, "heat_carriers_along_the_best_direction": {"median_speed_km_per_s": 1.9, "median_lifetime_ps": 7.4, "percent_of_heat_capacity_that_carries_half_the_heat": 1.0}, "heat_carriers_along_the_worst_direction": {"median_speed_km_per_s": 1.5, "median_lifetime_ps": 37, "percent_of_heat_capacity_that_carries_half_the_heat": 0.06}, "frequency_below_which_heat_is_carried_cm-1": {"50%": 40, "90%": 102}, "percent_of_heat_by_frequency_cm-1": {"0 to 20": 14, "20 to 40": 36, "40 to 60": 21, "60 to 80": 13, "80 to 100": 7, "100 to 120": 3, "120 to 140": 1, "140 to 160": 0, "160 to 180": 1, "180 to 200": 1, "over 200": 5}, "percent_of_heat_by_branch": {"1": 25, "2": 26, "3": 24, "4": 8, "5": 3, "6": 2, "7 to 24": 13}, "modes_that_carry_the_most_heat": [{"branch": 3, "at": "q = (0, 1/17, 0)", "equivalent_wavevectors": 2, "frequency_cm-1": 24, "speed_km_per_s": 4.5, "lifetime_ps": 63, "percent_of_heat": 4.2}, {"branch": 3, "at": "q = (0, 1/17, 1/7)", "equivalent_wavevectors": 4, "frequency_cm-1": 26, "speed_km_per_s": 4.1, "lifetime_ps": 29, "percent_of_heat": 2.7}, {"branch": 2, "at": "q = (1/11, 0, −1/11)", "equivalent_wavevectors": 2, "frequency_cm-1": 12, "speed_km_per_s": 2.1, "lifetime_ps": 120, "percent_of_heat": 1.8}, {"branch": 3, "at": "q = (0, 0, 1/7)", "equivalent_wavevectors": 2, "frequency_cm-1": 14, "speed_km_per_s": 2.7, "lifetime_ps": 80, "percent_of_heat": 1.7}, {"branch": 2, "at": "q = (0, 1/17, 0)", "equivalent_wavevectors": 2, "frequency_cm-1": 10, "speed_km_per_s": 2.1, "lifetime_ps": 120, "percent_of_heat": 1.6}, {"branch": 3, "at": "q = (1/11, 1/17, −1/11)", "equivalent_wavevectors": 4, "frequency_cm-1": 32, "speed_km_per_s": 4.1, "lifetime_ps": 12, "percent_of_heat": 1.2}, {"branch": 1, "at": "q = (0, 1/17, 1/7)", "equivalent_wavevectors": 4, "frequency_cm-1": 11, "speed_km_per_s": 1.8, "lifetime_ps": 62, "percent_of_heat": 1.1}, {"branch": 3, "at": "q = (1/11, 1/17, 4/77)", "equivalent_wavevectors": 4, "frequency_cm-1": 33, "speed_km_per_s": 4.0, "lifetime_ps": 11, "percent_of_heat": 0.9}], "heat_capacity_weighted_anharmonic_linewidth_percent_of_frequency": 4.7, "cubic_forces_at_classical_thermal_displacements_percent_of_harmonic": 25, "four_phonon_percent_of_heat_carrying_phonons_scattering": 9, "tunnelling_percent_of_conductivity": 7}, "ground_state": {"method": "r²SCAN+rVV10", "program": "dft", "energy_above_hull_meV_per_atom": 53, "magnetic_order": "none"}, "notes_on_the_results": {"notes": ["The direction of the lowest principal value lies 2° from the normal to a and b.", "In r²SCAN+rVV10 the crystal has no gap, or one of under 0.1 eV. Heat that electrons carry, which is most of a good metal's, is left out, and so is their scattering of phonons. In our test, InAs, InSb and black phosphorus, whose calculated gaps are under 0.1 eV, came within 13% of their measured conductivities. Cu, TiC and θ-TaN came within 15% of the lattice's part in published calculations that have that scattering, but W was 4 times as high. Al was about 2 to 3.5 times as high as published even without it. TiN, HfN, TaC and NbC, which were checked for their high values, were 4 to 9 times as high as published lattice parts.", "The conductivity would be 10% higher without four-phonon scattering, and 5% lower in the relaxation-time approximation.", "Our own correction for the longest sound waves, which phono3py's mesh samples poorly, gives 9% of the conductivity.", "The grains' walls are taken to scatter every phonon. The conductivity in grains includes 0.14 W/(m K) of tunnelling, which was calculated again with the walls' scattering added to the modes' widths. The values by axis within one grain include tunnelling.", "Tunnelling isn't calculated again for the mean values without four-phonon scattering and with one isotope of each element, but is held at 0.14 W/(m K).", "By the fitted force constants, the lowest optical mode at Γ is 46 cm⁻¹, moving the atoms mostly along a, with 61% of its kinetic energy on Te, 26% on Se and 12% on Zr; and the lowest mode of the waves that double the cell, at q = (0, 0, 1/2), is 15 cm⁻¹, moving the atoms mostly along a, with 40% of its kinetic energy on Te, 27% on Zr and 24% on Se. Under 40 cm⁻¹ the fit can be off by tens of cm⁻¹, and can hide a weak instability. A mode can be low because its atoms are heavy, so these shares needn't show which atom is held most loosely.", "At 600 K its phonons are strongly damped. Heat then also shifts their frequencies, which is left out, and can change the value by a third or more.", "A separate calculation of its harmonic spectrum, by frozen waves, found no imaginary mode at its own wavevectors.", "The remaining notes are on the crystal's structure and ground state.", "The crystal's relaxation moved far from the starting structure.", "The ground state's bands, in r²SCAN+rVV10, touch or overlap only slightly, and that functional can close a real gap."]}, "run_times": {"this_property": ["Drawing of randomly displaced supercells: 1 s on 4 vCPUs (AMD EPYC).", "r²SCAN+rVV10 single point, 182 runs: from 10 s (24 atoms, 36 k-points) to 82 s (40 atoms, 48 k-points) on 16 vCPUs, summing to 95 min.", "phono3py and FourPhonon, phonon Boltzmann transport with three-phonon scattering and randomly sampled four-phonon processes, after a fit of force constants to given forces (8 atoms, 1,309 three-phonon q-points): 5.3 min on 16 vCPUs (Intel Xeon).", "Together these used 27 vCPU-hours."]}}